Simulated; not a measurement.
{"material": "amorphous SiO₂/largely crystalline HfO₂ with an oxide layer of 75% W and 25% Lu", "family": "dipole layers between amorphous silica and largely crystalline hafnia", "design": {"dopant": "Lu", "codopant": "W", "share": 75}, "added_cations_1e14_per_cm2": {"Lu": 1.81, "W": 5.44}, "method": "Learned potentials made this structure. NEP89 quenched the two films, and PET-MAD relaxed them, and then, with every mass set to 25 u, melted the middle of the stack at 5000 K, held it at 3200 K for 4.5 ps, cooled it to 1400 K in 9 ps and then to 100 K, and relaxed it. r²SCAN at 500 eV (PAW, Γ point, dipole correction) then relaxed it for up to 12 steps, towards 0.12 eV/Å. Atoms tagged 0 stayed where the potentials put them, and those tagged 2 moved as one body. The undoped stacks' and crystalline oxides' values were calculated beforehand in the DFT code, with the same PAW files. A threshold shift is the vacuum step of a blank, which is the same stack with a layer of HfO₂, less this stack's.", "check_against_measurements": "This method missed its check: for six elements, differences between mean shifts were 0.32 V off, where 0.25 was allowed and predicting no change gives 0.44. That supports a large change's direction, and not its size. The other quantities are unchecked. No measured shift was compared for Lu. No measured shift was compared for W.", "limits": "There is no silicon channel, gate metal or fixed charge, and the layer was put at the interface by hand. The potentials have no explicit long-range electrostatics. PET-MAD's energies favour large dipoles more than r²SCAN's do, so it probably exaggerates differences between layers. The slab's free faces can set its gap. The melt's height is fixed by an assumed volume for each oxide, which the added thickness mostly repeats.", "note": "This is one small glass. Its step scatters from glass to glass by 0.6 to 1.2 V, depending on the layer, so only the mean of many is a prediction. A state's shares are as the DFT code divides it among the atoms, and another division would give other shares.", "zero_of_the_shifts": "The blank only adds HfO₂ to HfO₂, which should shift nothing, yet its vacuum step lies 0.26 ± 0.05 V from that of the stack with no layer, for an unknown cause. So the zero of these shifts is unsure by about that much, and those from the blank were mostly more negative than the measured ones. This layer's mean shift is negative from the blank and positive from the stack with no layer, so the calculation doesn't show which way it moves a threshold.", "threshold_shift_of_all_cells_V": {"mean": -0.038, "standard_error": 0.074, "cells": 126, "mean_from_the_stack_with_no_layer": 0.243}, "r2SCAN": {"vacuum_step_hafnia_less_silica_eV": -2.374, "slab_gap_eV": 2.996, "highest_filled_state_shares": {"Si": 0.03, "O": 0.96, "Hf": 0.0, "W": 0.0, "Lu": 0.01}, "lowest_empty_state_shares": {"Si": 0.0, "O": 0.4, "Hf": 0.07, "W": 0.53, "Lu": 0.0}, "threshold_shift_V": 0.769, "largest_force_left_eV_per_angstrom": 0.083, "dopants": {"Lu": {"effective_coordination_number": 4.66, "oxygen_bond_angstrom": 2.174, "share_of_its_oxygens_on_Si": 0.25, "share_of_its_oxygens_on_Hf": 0.62}, "W": {"effective_coordination_number": 4.24, "oxygen_bond_angstrom": 1.816, "share_of_its_oxygens_on_Si": 0.15, "share_of_its_oxygens_on_Hf": 0.63}}, "Si_O_Si_bridges": 45, "oxygens_on_one_Si": 6, "O_O_bonds": 0}, "structure_from_the_learned_potentials": {"cell_angstrom": [10.5, 10.5, 31.0], "elements": "Si Si O O Si O O Si O Si Si Si O O O O Si Si O O O O Si O O O O O Si O Si O O O O O Si O Si O Si O O O O O O O O O Si O Si Si Si Si O Si O O O O O Si Si O O O O O O Si O Hf O Hf O O O O O O O O O Hf O Hf Hf O O O O O O Hf Hf O Hf Hf O O O O O O Hf Hf O Hf Hf Hf O O Hf O Hf O O Hf O Hf O O Hf Hf O Hf O O O O O O Hf O O O O Hf O Hf O O O O O O O W O O O O W W Lu O O O O O W W O W O O O Lu O O O", "tags": "01100001000110100010110101011010010101101011100000010111000111101101010122212111112121121221121211112112222111212221222222221211222111221122111111111111111111111111111111111", "positions_angstrom": [[4.136, 7.156, 6.623], [7.567, 0.541, 11.777], [7.763, 1.962, 11.034], [8.192, 3.64, 8.941], [0.783, 10.255, 6.275], [3.46, 0.611, 9.307], [5.888, 6.121, 8.842], [3.78, 6.399, 11.886], [10.328, 5.417, 8.22], [1.398, 2.364, 6.768], [1.23, 7.497, 6.194], [6.037, 6.04, 14.17], [8.326, 9.74, 11.144], [1.045, 3.868, 6.344], [2.518, 2.824, 10.236], [9.166, 0.664, 9.14], [3.33, 0.616, 7.7], [4.938, 7.411, 9.238], [4.867, 6.223, 13.062], [4.761, 0.127, 7.16], [5.117, 2.149, 13.605], [7.481, 5.614, 13.545], [5.347, 4.935, 7.819], [3.378, 0.94, 11.901], [4.253, 4.158, 8.729], [6.302, 7.532, 14.798], [7.31, 9.97, 7.376], [1.034, 6.359, 10.333], [9.118, 8.336, 10.982], [4.71, 5.647, 6.504], [8.557, 3.249, 10.467], [0.608, 2.029, 8.149], [0.932, 1.259, 5.639], [1.075, 0.648, 10.403], [3.703, 7.352, 8.182], [3.579, 4.985, 11.161], [5.804, 9.42, 7.444], [5.002, 2.772, 10.984], [8.552, 5.802, 12.343], [8.168, 1.87, 6.994], [10.499, 1.515, 9.549], [9.794, 10.191, 6.871], [8.139, 0.728, 13.293], [5.958, 0.379, 11.807], [2.314, 6.864, 12.483], [0.265, 6.257, 5.751], [1.03, 7.616, 7.823], [5.348, 8.243, 6.376], [2.071, 10.156, 7.293], [5.714, 8.797, 8.948], [7.937, 3.423, 7.368], [10.108, 2.784, 10.461], [8.584, 0.428, 7.618], [2.592, 1.22, 10.525], [3.882, 3.705, 10.252], [0.799, 6.847, 11.887], [6.418, 3.913, 7.191], [10.377, 4.962, 6.658], [2.784, 7.264, 5.766], [4.383, 7.408, 10.756], [0.047, 8.305, 11.808], [8.328, 4.535, 11.378], [8.869, 0.994, 15.9], [0.256, 6.779, 8.988], [4.881, 1.576, 12.134], [8.142, 7.195, 11.612], [2.973, 2.084, 7.07], [9.53, 7.794, 9.479], [0.846, 8.879, 5.424], [10.179, 5.899, 12.647], [8.918, 4.305, 6.413], [8.174, 0.053, 14.744], [3.61, 0.328, 25.512], [10.229, 7.326, 24.049], [6.096, 2.076, 23.749], [8.78, 5.29, 21.442], [6.093, 5.575, 23.756], [4.877, 7.417, 21.874], [10.047, 0.389, 21.926], [4.726, 5.271, 19.68], [7.886, 9.683, 17.474], [1.82, 1.638, 20.71], [0.844, 9.074, 23.756], [2.463, 4.055, 21.198], [0.842, 5.576, 23.762], [8.409, 1.238, 18.057], [9.066, 3.215, 17.772], [2.316, 2.077, 25.141], [2.93, 8.71, 17.62], [8.858, 3.825, 25.517], [8.819, 2.081, 23.553], [7.365, 0.022, 21.841], [7.252, 2.028, 19.661], [3.572, 2.083, 23.557], [6.63, 7.32, 17.964], [10.229, 3.826, 24.046], [3.62, 2.216, 21.411], [3.972, 7.571, 18.838], [0.797, 3.469, 20.276], [8.429, 1.73, 21.397], [6.094, 9.075, 23.753], [10.09, 3.751, 21.902], [7.548, 3.562, 21.696], [3.57, 9.074, 23.56], [3.607, 3.825, 25.515], [8.816, 5.575, 23.56], [2.315, 5.574, 25.145], [5.734, 9.286, 21.338], [1.438, 3.202, 18.341], [9.048, 9.148, 21.471], [2.315, 9.074, 25.144], [0.688, 0.3, 19.679], [8.858, 0.328, 25.507], [8.856, 7.326, 25.519], [7.564, 9.074, 25.141], [7.383, 8.157, 20.767], [10.232, 0.326, 24.04], [6.417, 3.824, 25.566], [3.567, 5.575, 23.559], [7.566, 2.077, 25.137], [3.607, 7.325, 25.514], [4.982, 0.326, 24.042], [6.419, 0.328, 25.566], [1.167, 3.824, 25.572], [3.759, 5.731, 21.355], [7.564, 5.574, 25.144], [5.979, 9.685, 19.368], [6.234, 3.833, 20.105], [1.169, 0.327, 25.567], [1.166, 7.328, 25.576], [6.416, 7.326, 25.569], [2.003, 6.701, 20.889], [4.644, 0.422, 21.828], [0.006, 0.495, 17.711], [4.978, 3.825, 24.041], [8.818, 9.072, 23.558], [4.408, 9.968, 16.746], [9.788, 7.178, 21.795], [0.844, 2.078, 23.753], [4.979, 7.324, 24.043], [8.846, 10.238, 19.682], [4.912, 6.164, 17.786], [7.487, 5.412, 20.031], [4.894, 3.909, 21.877], [9.227, 7.683, 19.06], [10.36, 5.366, 19.927], [5.548, 5.064, 15.37], [4.586, 2.424, 19.702], [3.214, 5.155, 17.222], [7.994, 4.36, 16.906], [6.591, 1.658, 17.138], [8.788, 5.854, 16.666], [1.101, 0.901, 14.99], [6.642, 10.107, 15.069], [0.163, 10.341, 15.91], [2.501, 3.549, 16.925], [5.02, 0.912, 18.27], [9.893, 1.997, 19.86], [1.324, 9.022, 16.304], [0.52, 8.945, 20.498], [4.211, 7.555, 16.285], [1.343, 7.372, 18.368], [7.62, 8.532, 18.803], [5.17, 8.929, 15.302], [4.15, 9.218, 13.994], [0.559, 7.138, 19.904], [6.354, 4.443, 17.849], [2.472, 10.256, 18.8], [3.897, 2.384, 16.731], [5.676, 2.856, 15.423], [1.582, 3.656, 15.499], [9.406, 9.437, 14.798], [7.74, 3.546, 15.363]]}, "structure_after_r2SCAN": {"cell_angstrom": [10.5, 10.5, 31.0], "elements": "Si Si O O Si O O Si O Si Si Si O O O O Si Si O O O O Si O O O O O Si O Si O O O O O Si O Si O Si O O O O O O O O O Si O Si Si Si Si O Si O O O O O Si Si O O O O O O Si O Hf O Hf O O O O O O O O O Hf O Hf Hf O O O O O O Hf Hf O Hf Hf O O O O O O Hf Hf O Hf Hf Hf O O Hf O Hf O O Hf O Hf O O Hf Hf O Hf O O O O O O Hf O O O O Hf O Hf O O O O O O O W O O O O W W Lu O O O O O W W O W O O O Lu O O O", "tags": "01100001000110100010110101011010010101101011100000010111000111101101010122212111112121121221121211112112222111212221222222221211222111221122111111111111111111111111111111111", "positions_angstrom": [[4.136, 7.156, 6.623], [7.611, 0.565, 11.748], [7.76, 1.989, 11.011], [8.192, 3.64, 8.941], [0.783, 10.255, 6.275], [3.46, 0.611, 9.307], [5.888, 6.121, 8.842], [3.814, 6.381, 11.893], [10.328, 5.417, 8.22], [1.398, 2.364, 6.768], [1.23, 7.497, 6.194], [6.114, 6.071, 14.138], [8.373, 9.753, 11.148], [1.045, 3.868, 6.344], [2.53, 2.823, 10.249], [9.166, 0.664, 9.14], [3.33, 0.616, 7.7], [4.938, 7.411, 9.238], [4.891, 6.213, 13.09], [4.761, 0.127, 7.16], [5.17, 2.168, 13.557], [7.524, 5.584, 13.512], [5.347, 4.935, 7.819], [3.408, 0.934, 11.895], [4.253, 4.158, 8.729], [6.439, 7.575, 14.697], [7.31, 9.97, 7.376], [1.058, 6.362, 10.323], [9.159, 8.348, 10.989], [4.71, 5.647, 6.504], [8.583, 3.26, 10.453], [0.608, 2.029, 8.149], [0.932, 1.259, 5.639], [1.082, 0.645, 10.406], [3.703, 7.352, 8.182], [3.634, 4.957, 11.191], [5.804, 9.42, 7.444], [5.03, 2.744, 10.939], [8.604, 5.807, 12.324], [8.168, 1.87, 6.994], [10.508, 1.506, 9.545], [9.794, 10.191, 6.871], [8.236, 0.796, 13.239], [6.006, 0.37, 11.81], [2.35, 6.849, 12.483], [0.265, 6.257, 5.751], [1.03, 7.616, 7.823], [5.348, 8.243, 6.376], [2.071, 10.156, 7.293], [5.714, 8.797, 8.948], [7.937, 3.423, 7.368], [10.122, 2.775, 10.461], [8.584, 0.428, 7.618], [2.598, 1.218, 10.527], [3.898, 3.693, 10.246], [0.84, 6.845, 11.877], [6.418, 3.913, 7.191], [10.377, 4.962, 6.658], [2.784, 7.264, 5.766], [4.406, 7.394, 10.766], [0.094, 8.306, 11.801], [8.374, 4.562, 11.343], [9.031, 1.026, 15.812], [0.256, 6.779, 8.988], [4.915, 1.564, 12.094], [8.184, 7.22, 11.644], [2.973, 2.084, 7.07], [9.539, 7.79, 9.489], [0.846, 8.879, 5.424], [10.223, 5.9, 12.643], [8.918, 4.305, 6.413], [8.313, 0.096, 14.671], [3.782, 0.328, 25.397], [10.401, 7.326, 23.934], [6.268, 2.077, 23.634], [8.944, 5.295, 21.331], [6.265, 5.576, 23.641], [5.058, 7.407, 21.763], [10.223, 0.393, 21.814], [4.888, 5.256, 19.545], [8.081, 9.683, 17.364], [1.991, 1.639, 20.601], [1.016, 9.075, 23.641], [2.639, 4.057, 21.086], [1.014, 5.577, 23.647], [8.585, 1.259, 17.949], [9.246, 3.227, 17.643], [2.488, 2.077, 25.026], [3.079, 8.68, 17.505], [9.03, 3.825, 25.402], [8.991, 2.082, 23.438], [7.538, 0.03, 21.727], [7.429, 2.028, 19.55], [3.744, 2.084, 23.442], [6.796, 7.336, 17.838], [10.401, 3.826, 23.931], [3.788, 2.221, 21.299], [4.141, 7.548, 18.706], [0.972, 3.463, 20.179], [8.606, 1.737, 21.284], [6.266, 9.076, 23.638], [10.256, 3.742, 21.793], [7.724, 3.565, 21.576], [3.742, 9.074, 23.445], [3.779, 3.826, 25.4], [8.988, 5.575, 23.445], [2.487, 5.575, 25.03], [5.904, 9.289, 21.216], [1.587, 3.217, 18.24], [9.221, 9.156, 21.355], [2.487, 9.075, 25.029], [0.868, 0.298, 19.563], [9.03, 0.329, 25.392], [9.028, 7.326, 25.404], [7.736, 9.075, 25.026], [7.554, 8.169, 20.662], [10.404, 0.327, 23.925], [6.589, 3.825, 25.452], [3.739, 5.575, 23.444], [7.738, 2.077, 25.022], [3.779, 7.325, 25.399], [5.154, 0.327, 23.927], [6.591, 0.328, 25.452], [1.339, 3.825, 25.458], [3.941, 5.732, 21.223], [7.736, 5.575, 25.029], [6.15, 9.688, 19.252], [6.406, 3.836, 19.988], [1.341, 0.327, 25.452], [1.338, 7.328, 25.461], [6.588, 7.327, 25.454], [2.18, 6.706, 20.786], [4.818, 0.423, 21.716], [0.16, 0.492, 17.606], [5.15, 3.826, 23.926], [8.99, 9.072, 23.444], [4.537, 9.982, 16.654], [9.968, 7.179, 21.685], [1.016, 2.078, 23.638], [5.151, 7.324, 23.928], [9.017, 10.231, 19.574], [5.088, 6.145, 17.637], [7.62, 5.454, 19.966], [5.073, 3.908, 21.764], [9.397, 7.678, 18.958], [10.52, 5.363, 19.82], [5.686, 5.134, 15.406], [4.754, 2.422, 19.603], [3.344, 5.188, 17.112], [8.159, 4.36, 16.775], [6.749, 1.658, 17.04], [8.951, 5.854, 16.524], [1.264, 0.904, 14.924], [6.791, 10.133, 15.019], [0.313, 10.329, 15.813], [2.643, 3.578, 16.82], [5.17, 0.914, 18.162], [10.062, 1.995, 19.747], [1.458, 9.001, 16.201], [0.694, 8.941, 20.377], [4.346, 7.573, 16.153], [1.515, 7.326, 18.264], [7.792, 8.54, 18.69], [5.307, 8.966, 15.202], [4.3, 9.267, 13.886], [0.728, 7.131, 19.805], [6.554, 4.442, 17.771], [2.629, 10.238, 18.684], [4.051, 2.418, 16.648], [5.82, 2.865, 15.34], [1.733, 3.68, 15.392], [9.537, 9.474, 14.69], [7.88, 3.541, 15.236]]}, "run_times": ["melt and quench of 2 cells with the learned potential PET-MAD, 64 runs (173 atoms): 2,756 to 6,761 s each on 4 vCPUs (AMD EPYC, Intel Xeon).", "r²SCAN relaxation, 127 runs (173 atoms): 136 to 1,190 s each on 16 vCPUs (AMD EPYC, Intel Xeon).", "HSE06 single point, 4 runs (173 atoms): 491 to 932 s each on 16 vCPUs (AMD EPYC, Intel Xeon)."]}